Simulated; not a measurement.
{"material": "amorphous La₀.₆Ta₀.₄O₁.₉ on GaN", "family": "amorphous insulators on GaN and silicon carbide", "design": {"channel": "GaN", "host": "La", "guest": "Ta", "share": 0.4, "nitrogen": 0}, "what": "one cell of amorphous La₀.₆Ta₀.₄O₁.₉", "formula": "La19Ta13O61", "method": "Quenched from the melt with the learned potential PET-MAD, which also gave the vibrations, and relaxed with its cell in r²SCAN (our DFT code). The gap with vibrations is from one snapshot, so its difference from the gap at rest is noisy. A gap is at Γ. It passes over one filled level for every 20 anions, and up to as many empty ones that are spread over fewer than ten atoms. The optical permittivity is from r²SCAN in VASP.", "check_against_measurements": {"summary": "Barriers for holes were compared with 18 photoemission values from three groups, mostly of simple oxides on GaN. A change of insulator within one group's values was 0.63 eV off, against 1.03 eV for predicting no change, but among the metal oxides alone it was hardly better than predicting no change. Barriers for electrons failed the same check (1.6 eV off, no better than no change), and oxynitrides, the interface's own dipole and the other properties are unchecked.", "properties": {"barrier for holes": {"bar": "missed, with an error in a change of 0.63 eV, where 0.5 was allowed and predicting no change gives 1.03", "least_change_taken_as_resolved": "0.65 eV"}}, "failed": {"barrier for electrons": "an error in a change of 1.63 eV, against a bar of 0.50 and 1.60 for predicting no change"}}, "known_limit": "Against 12 measured cases on GaN and SiC, ten of this method's conduction edges were within about 0.8 eV, as often high as low. MgO's was about 3 eV too low, and that of an oxide of Al and Ti 1.5 eV too high. So a change in the barrier for electrons between insulators was no better than predicting none.", "caveats": ["By our own rule, a cell is partly crystallised if its cations' strongest Bragg peak is over half a perfect crystal's. Glassy ones have 0.15 to 0.4 of it, and some lie between.", "The hybrid's gaps of these glasses can miss those of real films by about 2 eV either way. Silica's is 9.9 eV against a measured 8.9 (Afanas'ev and Stesmans, 2000), and MgO's barriers on GaN are 2.3 eV for holes and 0.1 for electrons, against a measured 1.2 and 2.8 (Supardan and colleagues, 2019)."], "quench_ps": 14.4, "partly_crystallised": false, "density_g_cm3": 7.15, "optical_permittivity_zz": 4.19, "gap_ev": {"r2scan": 4.404, "hse06": 5.519, "dielectric_dependent_pbe0": 6.179, "dielectric_dependent_pbe0_with_vibrations": 5.593}, "cations": {"La": {"anions_around": 7.368, "median_bond_angstrom": 2.525}, "Ta": {"anions_around": 5.846, "median_bond_angstrom": 1.96}}, "largest_force_left_ev_angstrom": 0.038, "structure_from_learned_potential": {"lattice_angstrom": [[11.155, 0.0, 0.0], [0.0, 11.155, 0.0], [0.0, 0.0, 11.155]], "sites_fractional": [["O", 0.7686, 0.4995, 0.368], ["La", 0.6309, 0.7789, 0.1989], ["O", 0.8281, 0.2443, 0.5836], ["O", 0.2283, 0.9457, 0.7951], ["O", 0.7792, 0.8921, 0.8056], ["O", 0.1245, 0.9115, 0.4102], ["O", 0.3357, 0.1819, 0.7095], ["O", 0.2065, 0.2488, 0.077], ["La", 0.7697, 0.1169, 0.2054], ["Ta", 0.4981, 0.0068, 0.3709], ["La", 0.6192, 0.4953, 0.6412], ["Ta", 0.4526, 0.6526, 0.4217], ["O", 0.5286, 0.1749, 0.4153], ["O", 0.8162, 0.019, 0.0309], ["O", 0.3986, 0.7221, 0.5902], ["La", 0.3645, 0.2804, 0.5359], ["Ta", 0.0246, 0.1715, 0.5671], ["La", 0.4902, 0.5493, 0.9261], ["O", 0.8448, 0.4979, 0.5745], ["O", 0.6359, 0.6589, 0.512], ["O", 0.0225, 0.3514, 0.5323], ["O", 0.4296, 0.5208, 0.7228], ["O", 0.197, 0.4984, 0.635], ["La", 0.1386, 0.7819, 0.2472], ["O", 0.9476, 0.9043, 0.2143], ["Ta", 0.6757, 0.169, 0.5316], ["Ta", 0.7327, 0.3717, 0.9736], ["La", 0.9183, 0.9236, 0.4275], ["O", 0.0426, 0.6513, 0.0897], ["O", 0.4448, 0.3259, 0.9062], ["O", 0.4596, 0.4862, 0.4657], ["O", 0.5893, 0.9894, 0.2247], ["La", 0.1918, 0.1461, 0.854], ["La", 0.999, 0.4423, 0.7439], ["O", 0.7825, 0.7635, 0.342], ["La", 0.5942, 0.4077, 0.2648], ["O", 0.9888, 0.1395, 0.1447], ["O", 0.3776, 0.1097, 0.9774], ["La", 0.6294, 0.8556, 0.6026], ["O", 0.0384, 0.2314, 0.7318], ["O", 0.532, 0.9289, 0.8321], ["O", 0.9649, 0.1369, 0.406], ["O", 0.7764, 0.305, 0.1359], ["Ta", 0.8273, 0.6494, 0.4575], ["Ta", 0.9087, 0.6634, 0.9882], ["O", 0.6192, 0.6998, 0.778], ["O", 0.5245, 0.7725, 0.0095], ["O", 0.1691, 0.7467, 0.6588], ["O", 0.6749, 0.4606, 0.8385], ["O", 0.6139, 0.4618, 0.0681], ["Ta", 0.6498, 0.818, 0.8868], ["O", 0.3463, 0.4623, 0.0581], ["Ta", 0.8655, 0.3705, 0.4415], ["La", 0.0026, 0.8439, 0.7586], ["O", 0.4687, 0.9862, 0.5479], ["O", 0.5735, 0.2812, 0.616], ["O", 0.6765, 0.2178, 0.9249], ["O", 0.9787, 0.8294, 0.9666], ["O", 0.2873, 0.651, 0.8657], ["O", 0.6809, 0.0748, 0.6729], ["O", 0.2915, 0.6628, 0.3751], ["La", 0.3334, 0.878, 0.9656], ["Ta", 0.2065, 0.5614, 0.0467], ["O", 0.3409, 0.0158, 0.3283], ["O", 0.4745, 0.2576, 0.1778], ["La", 0.2663, 0.9228, 0.5745], ["La", 0.1635, 0.1299, 0.2843], ["La", 0.1516, 0.4836, 0.3998], ["O", 0.9715, 0.3801, 0.3135], ["La", 0.9999, 0.3545, 0.1003], ["O", 0.0165, 0.0427, 0.8964], ["O", 0.8516, 0.5094, 0.0303], ["O", 0.5115, 0.8252, 0.3855], ["Ta", 0.9868, 0.9799, 0.0613], ["O", 0.7372, 0.2674, 0.3831], ["O", 0.1812, 0.1304, 0.5321], ["Ta", 0.3738, 0.2727, 0.0494], ["O", 0.9881, 0.6459, 0.4062], ["O", 0.8494, 0.7737, 0.5771], ["O", 0.9396, 0.6405, 0.8258], ["O", 0.966, 0.0198, 0.6275], ["O", 0.1607, 0.9551, 0.1038], ["La", 0.513, 0.1472, 0.8039], ["O", 0.1571, 0.4908, 0.1898], ["O", 0.2735, 0.7141, 0.0945], ["La", 0.8389, 0.1198, 0.8238], ["O", 0.5264, 0.6138, 0.2718], ["O", 0.7018, 0.0162, 0.4443], ["O", 0.1127, 0.4686, 0.9361], ["O", 0.7569, 0.7438, 0.0162], ["O", 0.8896, 0.323, 0.9023], ["Ta", 0.2903, 0.6253, 0.6954], ["O", 0.2435, 0.3029, 0.3695]]}, "structure_after_r2scan": {"lattice_angstrom": [[11.062, -0.142, 0.064], [-0.142, 11.212, -0.287], [0.064, -0.287, 11.183]], "sites_fractional": [["O", 0.7815, 0.4935, 0.3651], ["La", 0.6352, 0.7861, 0.194], ["O", 0.8336, 0.2414, 0.5805], ["O", 0.2288, 0.9456, 0.7927], ["O", 0.7751, 0.8995, 0.7882], ["O", 0.1077, 0.8934, 0.4239], ["O", 0.3288, 0.1986, 0.7272], ["O", 0.2038, 0.2555, 0.0858], ["La", 0.7002, 0.1254, 0.1379], ["Ta", 0.4923, 0.999, 0.3888], ["La", 0.6312, 0.5125, 0.6471], ["Ta", 0.4628, 0.6535, 0.4224], ["O", 0.5161, 0.1685, 0.4315], ["O", 0.7282, 0.9469, 0.0311], ["O", 0.4108, 0.7167, 0.6006], ["La", 0.3631, 0.3084, 0.5671], ["Ta", 0.039, 0.1721, 0.5646], ["La", 0.5029, 0.5606, 0.9295], ["O", 0.8516, 0.4985, 0.5712], ["O", 0.6502, 0.6631, 0.5087], ["O", 0.03, 0.3487, 0.5344], ["O", 0.4334, 0.511, 0.7242], ["O", 0.2134, 0.4883, 0.6292], ["La", 0.1284, 0.7596, 0.2645], ["O", 0.9667, 0.9004, 0.2067], ["Ta", 0.6698, 0.1758, 0.5317], ["Ta", 0.7353, 0.3776, 0.9752], ["La", 0.9036, 0.9399, 0.4144], ["O", 0.0447, 0.664, 0.0764], ["O", 0.4576, 0.3309, 0.9165], ["O", 0.4744, 0.4896, 0.4632], ["O", 0.5715, 0.9854, 0.2347], ["La", 0.1838, 0.1372, 0.8653], ["La", 0.0051, 0.4398, 0.7441], ["O", 0.7998, 0.7522, 0.3269], ["La", 0.6047, 0.4177, 0.2681], ["O", 0.9304, 0.1259, 0.1091], ["O", 0.3763, 0.1197, 0.9794], ["La", 0.6273, 0.8567, 0.6197], ["O", 0.0472, 0.2312, 0.733], ["O", 0.5306, 0.9326, 0.8409], ["O", 0.9893, 0.1378, 0.4001], ["O", 0.7723, 0.3196, 0.1385], ["Ta", 0.8358, 0.6509, 0.4483], ["Ta", 0.9058, 0.6589, 0.9793], ["O", 0.6239, 0.7053, 0.7864], ["O", 0.5207, 0.7776, 0.0121], ["O", 0.1708, 0.7301, 0.6663], ["O", 0.6824, 0.4552, 0.8385], ["O", 0.6186, 0.4714, 0.0689], ["Ta", 0.6575, 0.84, 0.9031], ["O", 0.3452, 0.4692, 0.062], ["Ta", 0.871, 0.366, 0.4432], ["La", 0.9872, 0.8393, 0.7466], ["O", 0.4592, 0.9776, 0.5633], ["O", 0.5762, 0.2923, 0.6235], ["O", 0.6811, 0.2098, 0.9394], ["O", 0.956, 0.8291, 0.9586], ["O", 0.2978, 0.655, 0.8696], ["O", 0.6731, 0.0864, 0.6745], ["O", 0.2981, 0.6622, 0.3848], ["La", 0.3369, 0.8764, 0.9613], ["Ta", 0.2079, 0.5688, 0.0456], ["O", 0.3323, 0.9947, 0.3421], ["O", 0.4884, 0.2585, 0.1706], ["La", 0.2583, 0.911, 0.5756], ["La", 0.184, 0.1325, 0.2941], ["La", 0.1604, 0.4804, 0.4006], ["O", 0.9812, 0.3685, 0.315], ["La", 0.9964, 0.3503, 0.1031], ["O", 0.9955, 0.0319, 0.8863], ["O", 0.8635, 0.5035, 0.0309], ["O", 0.5203, 0.822, 0.3959], ["Ta", 0.9915, 0.9742, 0.0579], ["O", 0.733, 0.2673, 0.3873], ["O", 0.1958, 0.1296, 0.5325], ["Ta", 0.3767, 0.2836, 0.053], ["O", 0.0001, 0.6325, 0.4019], ["O", 0.8613, 0.7821, 0.5648], ["O", 0.936, 0.6338, 0.8157], ["O", 0.9662, 0.0261, 0.6186], ["O", 0.1586, 0.9871, 0.0723], ["La", 0.5078, 0.1498, 0.8047], ["O", 0.1492, 0.5121, 0.1913], ["O", 0.271, 0.7251, 0.0996], ["La", 0.8443, 0.1304, 0.7991], ["O", 0.5327, 0.6168, 0.2699], ["O", 0.6894, 0.015, 0.4522], ["O", 0.1173, 0.4706, 0.9321], ["O", 0.7462, 0.7138, 0.008], ["O", 0.891, 0.3216, 0.8971], ["Ta", 0.3, 0.6231, 0.6984], ["O", 0.2584, 0.3035, 0.375]]}, "run_times": ["r²SCAN and HSE06 on the channel's crystal in our DFT code (4 atoms): 11 s on 16 vCPUs (Intel Xeon).", "melt, quench and vibrations of the glass with PET-MAD, 6 runs (93 atoms): 707 to 1,874 s each on 4 vCPUs (AMD EPYC, Intel Xeon).", "r²SCAN relaxation of the glass in our DFT code, 6 runs (93 atoms): 169 to 746 s each on 16 vCPUs (AMD EPYC, Intel Xeon).", "levels of the glass in our DFT code, once with HSE06 and twice with dielectric-dependent PBE0, 6 runs (93 atoms): 213 to 417 s each on 16 vCPUs (AMD EPYC, Intel Xeon).", "melt and quench of the insulator on the channel with PET-MAD, 10 runs (276 atoms): 1,162 to 3,783 s each on 16 vCPUs (AMD EPYC, Intel Xeon).", "r²SCAN relaxation of the stack in our DFT code, 10 runs (366 atoms): 455 to 1,833 s each on 16 vCPUs (AMD EPYC, Intel Xeon)."]}